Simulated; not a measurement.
{"formula": "GdRuO4", "space_group": "P-1", "property": "electronic permittivity and Born charges", "method": {"name": "HSE06 perturbation theory, with the ions held, on the structure from r²SCAN, in its magnetic order and averaged over that order's domains", "program": "dft", "known_error": "In our tests of HSE06 on 15 magnetic insulators, beside four in which it gave no value or didn't finish, the electronic permittivity was typically 6% from the measured one, and no crystal's mean error was much over 10%, except in two compounds of Eu, whose values were 20 and 51% too high, but no tested crystal had a moment on a 4d or 5d metal."}, "notes": ["The indices and the reflectance, at normal incidence, hold well below the gap and above the vibrations, and the polarisability is by Clausius and Mossotti's relation. A single permittivity is a mean over directions, and the single index and the reflectance follow from the mean electronic permittivity. The principal indices are listed lowest first, and the birefringence is their spread.", "Tensors have x along a and y in the plane of a and b, and a Born tensor is that of the atom at its site's listed position, with a row for each direction of the field. An element's sites are numbered in the structure's order.", "The structure's stability wasn't tested in HSE06.", "The remaining notes are on the crystal's structure and ground state.", "r²SCAN can choose the wrong magnetic order, or give one to a crystal that really has none."], "caution": "Some of these results are doubtful; see the notes after them.", "values": {"electronic_permittivity": 7.26, "refractive_index": 2.69, "principal_refractive_indices": [2.517, 2.748, 2.807], "birefringence": 0.29, "reflectance_below_the_gap": 0.21, "electronic_polarisability_Å3_per_formula_unit": 11.9, "electronic_permittivity_tensor": [[7.57, 0.07, -0.15], [0.07, 7.79, -0.29], [-0.15, -0.29, 6.41]], "born_charges_e": [{"site": "Gd1", "mean": 4.46, "tensor": [[4.85, 0.28, 0.03], [-0.13, 4.09, -0.01], [-0.65, -0.16, 4.44]]}, {"site": "Gd2", "mean": 4.4, "tensor": [[4.7, -0.27, -0.26], [0.11, 3.73, -0.01], [0.43, 0.13, 4.78]]}, {"site": "Ru1", "mean": 7.69, "tensor": [[8.02, 0.76, 0.85], [-1.69, 8.8, -0.22], [-0.59, -0.42, 6.23]]}, {"site": "Ru2", "mean": 7.43, "tensor": [[7.45, -0.43, -0.8], [1.95, 8.75, -0.38], [0.56, -0.46, 6.09]]}, {"site": "O1", "mean": -2.81, "tensor": [[-3.36, 0.42, -1.16], [0.33, -2.23, 0.32], [-1.31, 0.41, -2.85]]}, {"site": "O2", "mean": -3.1, "tensor": [[-3.0, -0.12, -0.93], [-0.12, -1.98, 0.06], [-0.55, 0.04, -4.33]]}, {"site": "O3", "mean": -2.89, "tensor": [[-4.04, -0.55, 2.3], [-0.47, -1.53, -0.2], [1.78, -0.02, -3.11]]}, {"site": "O4", "mean": -3.29, "tensor": [[-2.04, 0.15, -0.55], [-0.38, -6.83, 0.2], [-0.48, 0.09, -1.01]]}, {"site": "O5", "mean": -3.21, "tensor": [[-1.83, -0.24, 0.5], [0.26, -6.73, 0.24], [0.57, 0.05, -1.08]]}, {"site": "O6", "mean": -2.91, "tensor": [[-4.1, 0.52, -2.22], [0.51, -1.62, -0.3], [-1.57, -0.12, -3.03]]}, {"site": "O7", "mean": -2.82, "tensor": [[-3.8, -0.68, 1.49], [-0.55, -2.45, 0.2], [1.59, 0.3, -2.21]]}, {"site": "O8", "mean": -2.93, "tensor": [[-2.86, 0.17, 0.75], [0.18, -2.0, 0.11], [0.21, 0.15, -3.93]]}]}, "structure": {"cell": {"a": 5.374, "b": 7.442, "c": 7.483, "alpha": 79.84, "beta": 87.45, "gamma": 89.53}, "sites": [["Gd", "2i", 0.2023, 0.4014, 0.3244], ["Gd", "2i", 0.2665, 0.8954, 0.3617], ["Ru", "2i", 0.2398, 0.2979, 0.834], ["Ru", "2i", 0.2814, 0.8019, 0.836], ["O", "2i", 0.0232, 0.8759, 0.67], ["O", "2i", 0.0425, 0.3269, 0.6136], ["O", "2i", 0.0871, 0.799, 0.0557], ["O", "2i", 0.1577, 0.5535, 0.8343], ["O", "2i", 0.3694, 0.0532, 0.8273], ["O", "2i", 0.3998, 0.2929, 0.0608], ["O", "2i", 0.4733, 0.629, 0.3095], ["O", "2i", 0.4988, 0.1771, 0.3889]], "relaxed_in": "r²SCAN", "starting_structure": "a guess, made by putting other elements into another crystal's structure, and relaxing or resizing it with learned potentials"}, "ground_state": {"method": "r²SCAN", "program": "dft", "energy_above_hull_meV_per_atom": 0, "magnetic_order": "ferrimagnetic"}, "notes_on_the_results": {"notes": ["Where the gap without exact exchange is narrow or closed, as it is here, HSE06's electronic permittivity can be far off.", "The remaining notes are on the crystal's structure and ground state.", "The crystal's relaxation began in space group P2_1/c with 24 atoms in the primitive cell, and didn't keep that symmetry.", "Without a U, the gap in r²SCAN of a compound with moments on an open d shell can be several times too narrow.", "The ground state leaves out spin–orbit coupling, which is strong on Ru, and can change or remove the moments, and with them the order and any gap."]}, "run_times": {"this_property": ["HSE06 single point (24 atoms, 36 k-points, spin-polarised): 4.0 min on 16 vCPUs (Intel Xeon).", "HSE06 DFPT permittivity and Born charges with their ground state (24 atoms, 36 k-points, further k-points of its own for the field's response, spin-polarised): 19 min on 32 vCPUs (AMD EPYC).", "Together these used 11 vCPU-hours."]}}